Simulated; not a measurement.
{"material": "amorphous Si₁O₁.₇₁N₀.₁₉ on Si", "family": "amorphous insulators on silicon, germanium and other cubic channels", "design": {"channel": "Si", "host": "Si", "guest": null, "share": 0.4, "nitrogen": 0.1}, "what": "one periodic stack of amorphous Si₁O₁.₇₁N₀.₁₉ and Si(001), with two interfaces", "formula": "N10O91Si133", "method": "A stack is periodic, with two abrupt interfaces on Si(001), and has no native oxide, interlayer, hydrogen or fixed charge. The insulator has just enough extra anions to take the electrons of the faces' cut bonds. The insulator was melted and quenched between the faces by the learned potential PET-MAD, with every mass set to 25 u, under restraints that keep the channel whole, its back bonds free of anions, the anions apart and the film unpolarised. Then r²SCAN relaxed it for up to about eight steps at one k-point, with the channel's inner planes held, and lined up the two sides by the potentials at their atoms. The insulator's edges are medians over 6 cells of the glass alone, which PET-MAD quenched and r²SCAN relaxed. They are from PBE0 with 1/ε∞ of exact exchange, in one snapshot of PET-MAD's zero-point and 300 K vibrations. The channel's edges are HSE06's at r²SCAN's lattice, with the valence edge raised as spin–orbit coupling raises r²SCAN's. The code is our DFT code, but for the channel's lattice and spin–orbit shift and the glass's ε∞, which are VASP's.", "check_against_measurements": {"summary": "This method failed its check, against internal photoemission from one group on 12 channels and photoemission from seven groups on silicon. Between channels, a change in the insulator's conduction edge over the channel's valence edge was 0.68 eV off (root mean square), where 0.5 was allowed and predicting no change gives 0.70. A change of insulator was 0.69 eV off for electrons, against 0.64, and 0.87 for holes, against 0.92. Without silica, both were about twice as far off as predicting no change. Against internal photoemission, the conduction edges of insulators other than silica lay 0.5 eV too low on silicon, on average, and 0.5 eV too high on germanium. Barriers for holes were 0.7 eV too high on average, and Al₂O₃'s and HfO₂'s on silicon 0.9 to 2.3 eV too high. Nine of the alloy channels weren't compared, SiGe among them. The channel's gap, which the barrier for electrons subtracts, is unchecked, as are the density, the permittivity and the bonds.", "properties": {}}, "caveats": ["The potential feels no long-range field, and it sets where the ions near the interface end up, and so the interface's dipole. Melting eight pairs again in r²SCAN moved their mean barriers by up to 0.7 eV, and the standard errors leave that out.", "A stack has a gap if r²SCAN gives it over 0.3 eV at its one k-point. The others are averaged in, and the mean is unsound if they are the majority.", "By our own rule, a cell is partly crystallised if its cations' strongest Bragg peak is over half a perfect crystal's. Glassy ones have 0.15 to 0.4 of it, and some lie between.", "The hybrid's gaps of these glasses can miss those of real films by about 2 eV either way. Silica's is 9.9 eV against a measured 8.9 (Afanas'ev and Stesmans, 2000)."], "against_photoemission": "This very pair wasn't compared. In the check's SiO₂ on Si, the insulator's conduction edge over the channel's valence edge is 0.11 eV below the median of 3 series of measurements (whose values span 0.2 eV), and the barrier for holes is 1.13 eV above the median of 5 series of measurements (whose values span 0.5 eV). Nitrogen moves the valence edge, and this design may miss by another amount.", "this_stack": {"electron_barrier_ev": 2.997, "hole_barrier_ev": 4.432, "r2scan_gap_at_one_k_point_ev": 1.244}, "mean_of_all_stacks": {"electron_barrier_ev": 2.568, "hole_barrier_ev": 4.861, "percent_with_a_gap": 100.0}, "partly_crystallised": false, "strongest_bragg_peak_of_the_cations": 0.22, "mean_atom_of_the_channel_faces": {"bonds_to_insulator_anions": 2.0, "bonds_to_insulator_cations": 0.062, "bonds_along_the_face": 0.0, "share_with_under_four_bonds": 0.0}, "largest_force_left_ev_angstrom": 0.034, "quench_ps": 13.8, "structure_from_learned_potential": {"lattice_angstrom": [[10.88, 0.0, 0.0], [0.0, 10.88, 0.0], [0.0, 0.0, 32.537]], "sites_fractional": [["Si", 0.0107, 0.0385, 0.4141], ["Si", 0.2258, 0.2329, 0.4173], ["Si", 0.9708, 0.4831, 0.4195], ["Si", 0.2502, 0.7704, 0.4112], ["Si", 0.4771, 0.971, 0.422], ["Si", 0.759, 0.2863, 0.4158], ["Si", 0.5073, 0.5706, 0.4262], ["Si", 0.7363, 0.7494, 0.4178], ["Si", 0.1222, 0.3816, 0.3782], ["Si", 0.3728, 0.1206, 0.3795], ["Si", 0.1148, 0.8898, 0.3741], ["Si", 0.3722, 0.6366, 0.3734], ["Si", 0.6069, 0.3975, 0.3825], ["Si", 0.8665, 0.1421, 0.3742], ["Si", 0.6214, 0.8813, 0.3763], ["Si", 0.8733, 0.6308, 0.3776], ["Si", 0.0031, 0.2558, 0.3338], ["Si", 0.2527, 0.0027, 0.3339], ["Si", 0.9994, 0.7501, 0.3347], ["Si", 0.25, 0.5003, 0.3352], ["Si", 0.4998, 0.2531, 0.3383], ["Si", 0.7496, 0.0041, 0.3348], ["Si", 0.5037, 0.7547, 0.3329], ["Si", 0.7447, 0.5034, 0.3363], ["Si", 0.125, 0.125, 0.2926], ["Si", 0.375, 0.375, 0.2926], ["Si", 0.125, 0.625, 0.2926], ["Si", 0.375, 0.875, 0.2926], ["Si", 0.625, 0.125, 0.2926], ["Si", 0.875, 0.375, 0.2926], ["Si", 0.625, 0.625, 0.2926], ["Si", 0.875, 0.875, 0.2926], ["Si", 0.0, 0.0, 0.2508], ["Si", 0.25, 0.25, 0.2508], ["Si", 0.0, 0.5, 0.2508], ["Si", 0.25, 0.75, 0.2508], ["Si", 0.5, 0.0, 0.2508], ["Si", 0.75, 0.25, 0.2508], ["Si", 0.5, 0.5, 0.2508], ["Si", 0.75, 0.75, 0.2508], ["Si", 0.125, 0.375, 0.209], ["Si", 0.375, 0.125, 0.209], ["Si", 0.125, 0.875, 0.209], ["Si", 0.375, 0.625, 0.209], ["Si", 0.625, 0.375, 0.209], ["Si", 0.875, 0.125, 0.209], ["Si", 0.625, 0.875, 0.209], ["Si", 0.875, 0.625, 0.209], ["Si", 0.0, 0.25, 0.1672], ["Si", 0.25, 0.0, 0.1672], ["Si", 0.0, 0.75, 0.1672], ["Si", 0.25, 0.5, 0.1672], ["Si", 0.5, 0.25, 0.1672], ["Si", 0.75, 0.0, 0.1672], ["Si", 0.5, 0.75, 0.1672], ["Si", 0.75, 0.5, 0.1672], ["Si", 0.125, 0.125, 0.1254], ["Si", 0.375, 0.375, 0.1254], ["Si", 0.125, 0.625, 0.1254], ["Si", 0.375, 0.875, 0.1254], ["Si", 0.625, 0.125, 0.1254], ["Si", 0.875, 0.375, 0.1254], ["Si", 0.625, 0.625, 0.1254], ["Si", 0.875, 0.875, 0.1254], ["Si", 0.0035, 0.9996, 0.0835], ["Si", 0.2485, 0.2495, 0.0814], ["Si", 0.0019, 0.4957, 0.0827], ["Si", 0.2511, 0.7486, 0.0832], ["Si", 0.5003, 0.9997, 0.0844], ["Si", 0.7467, 0.2523, 0.0841], ["Si", 0.5007, 0.4974, 0.0822], ["Si", 0.7534, 0.7441, 0.0842], ["Si", 0.1176, 0.3657, 0.0377], ["Si", 0.3791, 0.1255, 0.041], ["Si", 0.1321, 0.8806, 0.041], ["Si", 0.3694, 0.6145, 0.0407], ["Si", 0.628, 0.378, 0.039], ["Si", 0.869, 0.1195, 0.0449], ["Si", 0.6236, 0.8653, 0.0453], ["Si", 0.8762, 0.6215, 0.0413], ["Si", 0.9571, 0.2603, 0.0003], ["Si", 0.2845, 0.9782, 0.9989], ["Si", 0.0246, 0.7318, 0.0044], ["Si", 0.2212, 0.5145, 0.9974], ["Si", 0.5328, 0.2197, 0.0008], ["Si", 0.7325, 0.0026, 0.0047], ["Si", 0.4798, 0.7627, 0.0046], ["Si", 0.7703, 0.4862, 0.9962], ["O", 0.0862, 0.1786, 0.6022], ["Si", 0.3353, 0.2086, 0.5011], ["Si", 0.7793, 0.2938, 0.8674], ["O", 0.0433, 0.7291, 0.7494], ["Si", 0.0855, 0.6576, 0.4864], ["O", 0.5203, 0.7787, 0.5759], ["O", 0.311, 0.3828, 0.7856], ["O", 0.4503, 0.0059, 0.5577], ["O", 0.4693, 0.2143, 0.8081], ["O", 0.4712, 0.5507, 0.6081], ["O", 0.0319, 0.6683, 0.8929], ["O", 0.731, 0.9272, 0.6751], ["O", 0.5633, 0.0075, 0.82], ["O", 0.8314, 0.0351, 0.8137], ["Si", 0.3991, 0.6453, 0.7728], ["N", 0.9107, 0.9748, 0.7351], ["Si", 0.5083, 0.9681, 0.8655], ["O", 0.6419, 0.4958, 0.6979], ["Si", 0.879, 0.4538, 0.6206], ["O", 0.8704, 0.3769, 0.4317], ["O", 0.8628, 0.9483, 0.5272], ["O", 0.261, 0.03, 0.9528], ["Si", 0.1888, 0.1509, 0.5688], ["O", 0.9208, 0.9139, 0.8973], ["O", 0.7671, 0.4101, 0.5899], ["O", 0.6846, 0.9562, 0.5789], ["O", 0.7662, 0.9506, 0.9596], ["O", 0.5175, 0.834, 0.7033], ["Si", 0.5486, 0.3426, 0.9183], ["O", 0.2358, 0.899, 0.7576], ["Si", 0.9466, 0.1808, 0.6206], ["N", 0.2721, 0.6523, 0.74], ["O", 0.3125, 0.7035, 0.6404], ["O", 0.3823, 0.8678, 0.9903], ["N", 0.7376, 0.7245, 0.7206], ["O", 0.8737, 0.6169, 0.8023], ["O", 0.8295, 0.4018, 0.8371], ["Si", 0.7174, 0.6168, 0.6802], ["Si", 0.9934, 0.705, 0.7959], ["Si", 0.3261, 0.9607, 0.5322], ["O", 0.3798, 0.6279, 0.822], ["Si", 0.2195, 0.5322, 0.7065], ["O", 0.6627, 0.6031, 0.5637], ["Si", 0.3379, 0.5583, 0.6298], ["O", 0.4729, 0.5375, 0.7515], ["O", 0.2754, 0.6842, 0.8873], ["Si", 0.1074, 0.5917, 0.5811], ["O", 0.9236, 0.3203, 0.6369], ["O", 0.9391, 0.0953, 0.6611], ["N", 0.1951, 0.4617, 0.8657], ["O", 0.3007, 0.1498, 0.7571], ["O", 0.06, 0.3429, 0.9185], ["Si", 0.9455, 0.9768, 0.7883], ["Si", 0.5806, 0.4452, 0.7403], ["Si", 0.7044, 0.4688, 0.5501], ["O", 0.0817, 0.3371, 0.7983], ["N", 0.6387, 0.7058, 0.6439], ["O", 0.6922, 0.4138, 0.5076], ["O", 0.6938, 0.1996, 0.8421], ["O", 0.6381, 0.642, 0.4295], ["O", 0.7881, 0.7514, 0.9116], ["Si", 0.3487, 0.7375, 0.4805], ["Si", 0.987, 0.0915, 0.708], ["O", 0.8333, 0.5501, 0.6558], ["O", 0.1128, 0.652, 0.8206], ["O", 0.5344, 0.6301, 0.8882], ["Si", 0.4063, 0.2129, 0.8526], ["Si", 0.6029, 0.8528, 0.6629], ["O", 0.6933, 0.3461, 0.9047], ["O", 0.0184, 0.5457, 0.4621], ["O", 0.2454, 0.4786, 0.9492], ["O", 0.6934, 0.1219, 0.5229], ["Si", 0.194, 0.044, 0.7548], ["O", 0.6884, 0.208, 0.4504], ["O", 0.3766, 0.8498, 0.4355], ["O", 0.7185, 0.5568, 0.9548], ["O", 0.1158, 0.1356, 0.4284], ["N", 0.2607, 0.2539, 0.5433], ["O", 0.632, 0.1099, 0.9986], ["O", 0.1398, 0.4185, 0.7252], ["O", 0.3267, 0.4848, 0.6741], ["Si", 0.2643, 0.1129, 0.912], ["Si", 0.7732, 0.9054, 0.9123], ["O", 0.4708, 0.3255, 0.8767], ["Si", 0.7771, 0.0417, 0.5535], ["O", 0.2287, 0.5189, 0.598], ["O", 0.4851, 0.229, 0.4991], ["Si", 0.6008, 0.7966, 0.7428], ["O", 0.5377, 0.7112, 0.9619], ["O", 0.9834, 0.1665, 0.9616], ["O", 0.9553, 0.9826, 0.456], ["Si", 0.9411, 0.7693, 0.9134], ["O", 0.5021, 0.3143, 0.7378], ["O", 0.957, 0.8427, 0.81], ["O", 0.5206, 0.939, 0.6336], ["O", 0.2601, 0.2409, 0.8441], ["N", 0.6656, 0.9745, 0.883], ["Si", 0.1539, 0.6175, 0.8674], ["O", 0.6847, 0.9136, 0.7565], ["O", 0.8575, 0.1288, 0.5843], ["O", 0.1558, 0.8275, 0.6859], ["O", 0.4438, 0.8366, 0.8653], ["O", 0.2808, 0.2598, 0.9232], ["Si", 0.541, 0.9233, 0.5847], ["O", 0.1209, 0.6107, 0.5321], ["Si", 0.8951, 0.879, 0.4849], ["O", 0.5137, 0.2394, 0.9516], ["O", 0.0787, 0.051, 0.7886], ["O", 0.5015, 0.7557, 0.776], ["Si", 0.167, 0.7239, 0.6508], ["O", 0.9784, 0.2264, 0.7302], ["Si", 0.5839, 0.5965, 0.9351], ["O", 0.1243, 0.6265, 0.993], ["Si", 0.6018, 0.148, 0.4851], ["O", 0.9913, 0.7703, 0.4928], ["Si", 0.3943, 0.2647, 0.7691], ["O", 0.1194, 0.1101, 0.8962], ["O", 0.3153, 0.0586, 0.4935], ["Si", 0.2082, 0.3657, 0.8227], ["N", 0.3955, 0.0777, 0.8804], ["O", 0.1214, 0.6007, 0.676], ["Si", 0.7872, 0.8876, 0.7198], ["Si", 0.8218, 0.4774, 0.7938], ["O", 0.6828, 0.4563, 0.7768], ["O", 0.1333, 0.0641, 0.7097], ["Si", 0.1775, 0.7798, 0.7336], ["O", 0.5498, 0.0209, 0.4626], ["O", 0.4409, 0.6217, 0.4696], ["Si", 0.4128, 0.6917, 0.8662], ["N", 0.2098, 0.7018, 0.457], ["O", 0.7797, 0.819, 0.46], ["O", 0.9092, 0.434, 0.7562], ["O", 0.2844, 0.2815, 0.4601], ["Si", 0.0124, 0.2013, 0.914], ["O", 0.9831, 0.5143, 0.5913], ["O", 0.8911, 0.2106, 0.8858], ["Si", 0.2017, 0.3851, 0.9136], ["N", 0.3334, 0.8148, 0.5217], ["O", 0.866, 0.3731, 0.9847], ["O", 0.0953, 0.7226, 0.607], ["O", 0.9804, 0.7848, 0.9608], ["Si", 0.5721, 0.6593, 0.5989], ["Si", 0.7001, 0.0516, 0.8363], ["O", 0.5107, 0.468, 0.9418], ["O", 0.2108, 0.0055, 0.5633], ["Si", 0.0307, 0.3513, 0.7512]]}, "structure_after_r2scan": {"lattice_angstrom": [[10.88, 0.0, 0.0], [0.0, 10.88, 0.0], [0.0, 0.0, 32.537]], "sites_fractional": [["Si", 0.0141, 0.0358, 0.4133], ["Si", 0.2275, 0.2288, 0.417], ["Si", 0.9735, 0.4781, 0.4191], ["Si", 0.2516, 0.7673, 0.4099], ["Si", 0.4793, 0.966, 0.421], ["Si", 0.7623, 0.2822, 0.4159], ["Si", 0.5102, 0.567, 0.4246], ["Si", 0.7385, 0.7449, 0.4169], ["Si", 0.1249, 0.3788, 0.3781], ["Si", 0.3742, 0.1175, 0.3795], ["Si", 0.1169, 0.8883, 0.3735], ["Si", 0.3735, 0.6339, 0.3725], ["Si", 0.6092, 0.3942, 0.383], ["Si", 0.8681, 0.1393, 0.3741], ["Si", 0.6242, 0.8783, 0.3759], ["Si", 0.8761, 0.6272, 0.3775], ["Si", 0.0033, 0.2546, 0.3336], ["Si", 0.2535, 0.0023, 0.3333], ["Si", 0.9995, 0.7492, 0.3344], ["Si", 0.2498, 0.4991, 0.3345], ["Si", 0.5005, 0.2523, 0.3382], ["Si", 0.7503, 0.0032, 0.3344], ["Si", 0.5038, 0.7541, 0.3325], ["Si", 0.7448, 0.5022, 0.3362], ["Si", 0.125, 0.125, 0.2926], ["Si", 0.375, 0.375, 0.2926], ["Si", 0.125, 0.625, 0.2926], ["Si", 0.375, 0.875, 0.2926], ["Si", 0.625, 0.125, 0.2926], ["Si", 0.875, 0.375, 0.2926], ["Si", 0.625, 0.625, 0.2926], ["Si", 0.875, 0.875, 0.2926], ["Si", 0.0, 0.0, 0.2508], ["Si", 0.25, 0.25, 0.2508], ["Si", 0.0, 0.5, 0.2508], ["Si", 0.25, 0.75, 0.2508], ["Si", 0.5, 0.0, 0.2508], ["Si", 0.75, 0.25, 0.2508], ["Si", 0.5, 0.5, 0.2508], ["Si", 0.75, 0.75, 0.2508], ["Si", 0.125, 0.375, 0.209], ["Si", 0.375, 0.125, 0.209], ["Si", 0.125, 0.875, 0.209], ["Si", 0.375, 0.625, 0.209], ["Si", 0.625, 0.375, 0.209], ["Si", 0.875, 0.125, 0.209], ["Si", 0.625, 0.875, 0.209], ["Si", 0.875, 0.625, 0.209], ["Si", 0.0, 0.25, 0.1672], ["Si", 0.25, 0.0, 0.1672], ["Si", 0.0, 0.75, 0.1672], ["Si", 0.25, 0.5, 0.1672], ["Si", 0.5, 0.25, 0.1672], ["Si", 0.75, 0.0, 0.1672], ["Si", 0.5, 0.75, 0.1672], ["Si", 0.75, 0.5, 0.1672], ["Si", 0.125, 0.125, 0.1254], ["Si", 0.375, 0.375, 0.1254], ["Si", 0.125, 0.625, 0.1254], ["Si", 0.375, 0.875, 0.1254], ["Si", 0.625, 0.125, 0.1254], ["Si", 0.875, 0.375, 0.1254], ["Si", 0.625, 0.625, 0.1254], ["Si", 0.875, 0.875, 0.1254], ["Si", 0.0044, 0.9988, 0.0835], ["Si", 0.2493, 0.249, 0.0818], ["Si", 0.0026, 0.4951, 0.0829], ["Si", 0.2515, 0.7483, 0.0831], ["Si", 0.5015, 0.999, 0.0845], ["Si", 0.748, 0.2507, 0.084], ["Si", 0.5014, 0.497, 0.0824], ["Si", 0.754, 0.7437, 0.0845], ["Si", 0.1191, 0.3649, 0.0378], ["Si", 0.3799, 0.1252, 0.0412], ["Si", 0.1325, 0.8802, 0.0404], ["Si", 0.3705, 0.6142, 0.0407], ["Si", 0.6288, 0.3773, 0.0391], ["Si", 0.8706, 0.1178, 0.0445], ["Si", 0.6249, 0.8645, 0.0454], ["Si", 0.8768, 0.6211, 0.0416], ["Si", 0.9593, 0.2603, 0.0007], ["Si", 0.2876, 0.9769, 0.9994], ["Si", 0.0255, 0.7295, 0.0047], ["Si", 0.222, 0.5145, 0.998], ["Si", 0.5351, 0.2179, 0.0014], ["Si", 0.7333, 0.001, 0.0045], ["Si", 0.4812, 0.762, 0.005], ["Si", 0.773, 0.4845, 0.9968], ["O", 0.0812, 0.172, 0.5971], ["Si", 0.3414, 0.2037, 0.4998], ["Si", 0.7841, 0.2925, 0.8678], ["O", 0.0499, 0.7259, 0.7486], ["Si", 0.0914, 0.6505, 0.4854], ["O", 0.5095, 0.767, 0.5779], ["O", 0.3163, 0.3799, 0.7856], ["O", 0.4528, 0.9976, 0.5568], ["O", 0.4757, 0.215, 0.8087], ["O", 0.48, 0.5377, 0.6099], ["O", 0.0382, 0.6694, 0.8927], ["O", 0.7423, 0.9203, 0.6731], ["O", 0.5693, 0.0075, 0.8188], ["O", 0.8369, 0.0344, 0.8117], ["Si", 0.407, 0.6417, 0.7719], ["N", 0.9199, 0.9694, 0.7336], ["Si", 0.5146, 0.9683, 0.8646], ["O", 0.6481, 0.4905, 0.6975], ["Si", 0.8833, 0.445, 0.6165], ["O", 0.8737, 0.372, 0.432], ["O", 0.8698, 0.9414, 0.5256], ["O", 0.2648, 0.031, 0.9533], ["Si", 0.1904, 0.1449, 0.566], ["O", 0.9258, 0.9135, 0.8978], ["O", 0.7801, 0.4084, 0.5819], ["O", 0.6862, 0.931, 0.5741], ["O", 0.766, 0.9473, 0.9594], ["O", 0.5282, 0.8294, 0.7015], ["Si", 0.553, 0.3425, 0.919], ["O", 0.2435, 0.8941, 0.7569], ["Si", 0.9457, 0.1701, 0.6182], ["N", 0.2787, 0.6475, 0.7395], ["O", 0.3202, 0.6926, 0.6413], ["O", 0.385, 0.867, 0.9897], ["N", 0.7468, 0.718, 0.7184], ["O", 0.8796, 0.6132, 0.8009], ["O", 0.8331, 0.4021, 0.8378], ["Si", 0.7243, 0.6092, 0.6783], ["Si", 0.9986, 0.702, 0.7949], ["Si", 0.3295, 0.9548, 0.5302], ["O", 0.3888, 0.6273, 0.8213], ["Si", 0.2246, 0.5261, 0.7067], ["O", 0.6626, 0.5994, 0.5623], ["Si", 0.3452, 0.5476, 0.6302], ["O", 0.4784, 0.5319, 0.7509], ["O", 0.2809, 0.6848, 0.886], ["Si", 0.1174, 0.5835, 0.58], ["O", 0.9177, 0.3094, 0.6336], ["O", 0.9505, 0.0895, 0.66], ["N", 0.2007, 0.4609, 0.8656], ["O", 0.308, 0.1453, 0.7578], ["O", 0.0652, 0.3427, 0.9184], ["Si", 0.9511, 0.9732, 0.787], ["Si", 0.5865, 0.4404, 0.7398], ["Si", 0.7092, 0.4715, 0.5445], ["O", 0.0873, 0.3324, 0.7986], ["N", 0.6456, 0.6995, 0.6425], ["O", 0.6931, 0.424, 0.5011], ["O", 0.7008, 0.1985, 0.8415], ["O", 0.6401, 0.639, 0.4295], ["O", 0.7916, 0.7503, 0.9101], ["Si", 0.3529, 0.732, 0.4787], ["Si", 0.9969, 0.0864, 0.7068], ["O", 0.834, 0.5387, 0.652], ["O", 0.1176, 0.6501, 0.8201], ["O", 0.5395, 0.6312, 0.8885], ["Si", 0.4119, 0.2134, 0.853], ["Si", 0.613, 0.8478, 0.6608], ["O", 0.6977, 0.343, 0.9052], ["O", 0.0227, 0.538, 0.462], ["O", 0.2503, 0.4776, 0.9498], ["O", 0.6932, 0.1117, 0.5232], ["Si", 0.2018, 0.0394, 0.7544], ["O", 0.6981, 0.2002, 0.4511], ["O", 0.3798, 0.8443, 0.4346], ["O", 0.7231, 0.5565, 0.9553], ["O", 0.1165, 0.1338, 0.4293], ["N", 0.2688, 0.2475, 0.5427], ["O", 0.634, 0.1085, 0.9973], ["O", 0.144, 0.4138, 0.7256], ["O", 0.3302, 0.4746, 0.6745], ["Si", 0.2692, 0.1122, 0.9122], ["Si", 0.7776, 0.9045, 0.9119], ["O", 0.4757, 0.3263, 0.8772], ["Si", 0.7773, 0.0265, 0.552], ["O", 0.2383, 0.5112, 0.5974], ["O", 0.4909, 0.2232, 0.4973], ["Si", 0.611, 0.7903, 0.7409], ["O", 0.5413, 0.7105, 0.9626], ["O", 0.9875, 0.1674, 0.9618], ["O", 0.9613, 0.9733, 0.4545], ["Si", 0.9445, 0.7681, 0.9133], ["O", 0.5086, 0.3093, 0.7377], ["O", 0.9602, 0.8393, 0.8089], ["O", 0.5317, 0.9359, 0.6319], ["O", 0.2658, 0.2396, 0.8442], ["N", 0.6724, 0.9739, 0.8816], ["Si", 0.1591, 0.6168, 0.867], ["O", 0.6956, 0.9064, 0.7548], ["O", 0.8513, 0.1106, 0.5854], ["O", 0.1627, 0.8211, 0.6849], ["O", 0.45, 0.8367, 0.8641], ["O", 0.2856, 0.2594, 0.9231], ["Si", 0.5415, 0.9112, 0.5829], ["O", 0.129, 0.6027, 0.531], ["Si", 0.9011, 0.8706, 0.4835], ["O", 0.515, 0.2403, 0.9522], ["O", 0.0851, 0.0455, 0.7877], ["O", 0.5115, 0.7503, 0.7741], ["Si", 0.1745, 0.7158, 0.6502], ["O", 0.987, 0.2201, 0.7299], ["Si", 0.5886, 0.5971, 0.9355], ["O", 0.1249, 0.6255, 0.9917], ["Si", 0.6065, 0.1397, 0.4841], ["O", 0.9955, 0.7613, 0.4928], ["Si", 0.4004, 0.2617, 0.7694], ["O", 0.1244, 0.1097, 0.8963], ["O", 0.3204, 0.0539, 0.4919], ["Si", 0.2136, 0.3636, 0.8229], ["N", 0.4016, 0.0773, 0.8803], ["O", 0.1268, 0.5946, 0.6761], ["Si", 0.7973, 0.8809, 0.7179], ["Si", 0.8266, 0.4735, 0.7937], ["O", 0.6877, 0.4532, 0.7766], ["O", 0.1433, 0.0598, 0.7091], ["Si", 0.1846, 0.7752, 0.7328], ["O", 0.5535, 0.0133, 0.4618], ["O", 0.4435, 0.6149, 0.4683], ["Si", 0.4192, 0.6917, 0.8656], ["N", 0.2129, 0.6971, 0.4556], ["O", 0.7839, 0.8118, 0.4595], ["O", 0.9129, 0.425, 0.7566], ["O", 0.2879, 0.2778, 0.4596], ["Si", 0.0178, 0.2011, 0.9142], ["O", 0.9953, 0.5049, 0.591], ["O", 0.8962, 0.2097, 0.8859], ["Si", 0.2069, 0.3849, 0.9138], ["N", 0.3369, 0.8088, 0.52], ["O", 0.8684, 0.3723, 0.9843], ["O", 0.105, 0.7139, 0.6062], ["O", 0.9782, 0.781, 0.9611], ["Si", 0.5739, 0.6505, 0.5986], ["Si", 0.7066, 0.0509, 0.8352], ["O", 0.5154, 0.4686, 0.9419], ["O", 0.2136, 0.9996, 0.5612], ["Si", 0.036, 0.3452, 0.7514]]}, "definitions": "The barrier for holes is the channel's valence edge less the insulator's, and that for electrons is the insulator's conduction edge less the channel's. By our own rule, the glass's valence edge passes over one filled level for every 20 anions, which in oxides usually puts it 0.2 to 0.7 eV under the highest, and with nitrogen can put it further. Its conduction edge passes over up to as many empty levels that are spread over fewer than ten atoms.", "run_times": ["r²SCAN and HSE06 on the channel's crystal in our DFT code (8 atoms): 26 s on 16 vCPUs (Intel Xeon).", "melt, quench and vibrations of the glass with PET-MAD, 6 runs (119 atoms): 1,652 to 2,579 s each on 4 vCPUs (AMD EPYC).", "r²SCAN relaxation of the glass in our DFT code, 6 runs (119 atoms): 101 to 241 s each on 16 vCPUs (AMD EPYC, Intel Xeon).", "levels of the glass in our DFT code, once with HSE06 and twice with dielectric-dependent PBE0, 6 runs (119 atoms): 208 to 285 s each on 16 vCPUs (AMD EPYC).", "melt and quench of the insulator on the channel with PET-MAD, 10 runs (234 atoms): 752 to 1,175 s each on 16 vCPUs (AMD EPYC, Intel Xeon).", "r²SCAN relaxation of the stack in our DFT code, 10 runs (234 atoms): 81 to 253 s each on 16 vCPUs (AMD EPYC, Intel Xeon)."]}